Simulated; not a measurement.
{"formula": "Ge", "space_group": "P6_3/mmc", "property": "relaxed structure and formation energy", "method": {"name": "r²SCAN", "program": "dft", "known_error": "On elements in our tests, it missed measured volumes by 1.5% on average."}, "notes": ["A learned potential took the relaxation's first steps, and DFT finished it. No distortion of lower symmetry was looked for, except any that an order of spins or orbitals brings, so the crystal may be unstable against one.", "The hull is built from a list of measured and predicted phases of these elements, in the same method. Most of those were relaxed by a learned potential and then loosely by DFT, which in a few left the potential's cell as it was.", "A label such as Ge1 counts that element's sites, in the structure's order.", "The formation energy is relative to diamond Ge.", "The relaxed crystal is itself among the listed phases, one from the Materials Project."], "caution": "Some of these results are doubtful; see the notes after them.", "structure": {"cell": {"a": 4.004, "c": 13.144}, "sites": [["Ge", "4e", 0, 0, 0.0932], ["Ge", "4f", "1/3", "2/3", 0.1559]], "relaxed_in": "r²SCAN", "before_relaxation": {"source": "a calculated one from the Materials Project", "space_group": "P6_3/mmc", "cell": {"a": 4.003, "c": 13.157}, "sites": [["Ge", "4e", 0, 0, 0.0931], ["Ge", "4f", "1/3", "2/3", 0.1559]]}}, "values": {"formation_energy_eV_per_atom": 0.008, "energy_above_hull_meV_per_atom": 8, "cohesive_energy_eV_per_atom": 3.87, "band_gap_eV": 0.27, "gap_is_direct": true, "least_direct_gap_eV": 0.27, "density_g_per_cm3": 5.29, "volume_Å3_per_atom": 22.81, "magnetic_order": "none", "dimensions_of_bonding": 3, "is_polar": false, "nearest_neighbours_Å": {"Ge–Ge": 2.45}, "neighbours": {"Ge1": "4 Ge at 2.45 Å [tetrahedron]", "Ge2": "4 Ge (3 at 2.45 and 1 at 2.47 Å) [tetrahedron]"}}, "measured": ["The measured highest Raman-active phonon that isn't an LO mode is 299 cm⁻¹, by Raman spectroscopy (Kiefer et al., Journal of Materials Chemistry, 2010).", "Measured on Ge (diamond, Fd-3m): cohesive energy 3.9 eV per atom.", "Measured on Ge (Fd-3m): cohesive energy 376.6 kJ/mol, or 3.903 eV per atom (enthalpy of atomization).", "Measured on Ge (diamond type, Fd-3m): cohesive energy 3.88 eV per atom (Born-Haber cycle).", "Measured on Ge (α, Fd-3m): density 5.32 g/cm³.", "Measured on Ge (diamond, Fd-3m): density 5.35 g/cm³ (293 K).", "Measured on Ge (diamond cubic, Fd-3m): density 5.36 g/cm³.", "Measured on Ge (Fd-3m): volume 22.64 Å³/atom (298 K, diffraction).", "Measured on Ge (Fd-3m): volume 22.63 Å³/atom (298 K, diffraction)."], "notes_on_the_results": {"notes": ["With a gap as narrow as this crystal's, r²SCAN can put the wrong valley lowest, as it does in Ge.", "Another structure of this formula, a measured one (COD 9011999) in space group Fd-3m, lies 7 meV per atom below the crystal. That structure has a formation energy of 0.001 eV per atom and 22.8 Å³ per atom, and is listed with 2 atoms in its primitive cell. On its own mesh of k-points, that structure's gap is 0.4 eV in r²SCAN (a full calculation, which looks between those k-points, may find it up to 1 eV narrower, or closed).", "No moments survive from a start with parallel spins.", "The band gap is direct, at Γ.", "In r²SCAN, a gap as narrow as this crystal's is often half the real one, or less."]}, "run_times": {"relaxation_and_ground_state": ["r²SCAN single point, 2 runs (8 atoms): 7 s (243 k-points) and 9 s (72 k-points, spin-polarised) on 4 vCPUs (AMD EPYC).", "r²SCAN relaxation (8 atoms, 147 k-points, 5 steps): 16 s on 4 vCPUs (AMD EPYC).", "r²SCAN single point with band energies, 2 runs (8 atoms, 192 k-points): 4 s (bands at 3 k-points) and 17 s (bands at 78 k-points) on 4 vCPUs (AMD EPYC).", "Together these used 3.5 vCPU-minutes."]}}